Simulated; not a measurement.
{"series": "Fluorite oxides with 2 C on anion sites and 2 anion vacancies, in a cell of 32 formula units, stress-free", "what_changes": "the host", "about": "These values are gathered from the members' own records, and the series may have further members that aren't given here. A pair of members is compared in the methods that have both. The methods disagree on it if two put it in opposite orders, each by more than any stated margin, and it's otherwise too close to tell if one is within that margin. Signs are counted likewise. A percentage is null where the mean size is within the margin. Agreement between methods doesn't show that they're right.", "quantities": [{"quantity": "the monoclinic (P2₁/c) phase's energy over the polar phase's, in meV per formula unit", "methods_and_checks": ["DFT, from structures that the learned potential PET-MAD proposed. Each semilocal functional has its own relaxations, and any other method is a single point on those of r²SCAN+rVV10. The nearest checks against measurements follow, for r²SCAN+rVV10. The tetragonal phase's energy over the monoclinic's at 0 K, against the heats of that change in hot HfO2 and ZrO2: 28% too high on 2 values (mark 30%); the change is 98% off. This missed our marks. Whether the dopants with which one lab found a high remanent polarisation (Y, La, Sr, Ba, Nd, Sm and Er) favour polar over monoclinic HfO2, at 6.25%, more than those with a low one (Al, Ga, In, Mg, Co and Ni): 42 of 42 pairs go the right way. This met our marks. The order within either group wasn't tested. Which way HfO2's phases move with more Y, Sr, Ba, Mg or Ce, against experiment: 5 of 6 go the right way. This met our marks. The wrong one is Mg's."], "members": [{"member": "Hf0.5Zr0.5O2", "r²SCAN+rVV10": -33.0, "r²SCAN": -50.0, "PBEsol": -50.5, "LDA": -36.5, "HSE06": -61.5}, {"member": "HfO2", "r²SCAN+rVV10": -67.6, "r²SCAN": -90.6, "PBEsol": -78.7, "LDA": -63.4, "HSE06": -97.9}, {"member": "ZrO2", "r²SCAN+rVV10": -24.0, "r²SCAN": -41.8, "PBEsol": -43.8, "LDA": -28.1, "HSE06": -56.5}], "agreement": {"margin": 2.0, "all methods": {"on_each_member's_sign": {"agree": 3, "disagree": 0}, "on_each_pair's_order": {"agree": 3, "disagree": 0}}, "r²SCAN against r²SCAN+rVV10": {"on_each_member's_sign": {"agree": 3, "disagree": 0}, "on_each_pair's_order": {"agree": 3, "disagree": 0}, "mean_difference": -19.3, "mean_absolute_difference_as_percent_of_the_mean_size": 46.4, "mean_absolute_difference_in_changes_between_members_as_percent_of_their_mean_size": 13.8}, "PBEsol against r²SCAN+rVV10": {"on_each_member's_sign": {"agree": 3, "disagree": 0}, "on_each_pair's_order": {"agree": 3, "disagree": 0}, "mean_difference": -16.1, "mean_absolute_difference_as_percent_of_the_mean_size": 38.8, "mean_absolute_difference_in_changes_between_members_as_percent_of_their_mean_size": 20.0}, "LDA against r²SCAN+rVV10": {"on_each_member's_sign": {"agree": 3, "disagree": 0}, "on_each_pair's_order": {"agree": 3, "disagree": 0}, "mean_difference": -1.13, "mean_absolute_difference_as_percent_of_the_mean_size": 9.5, "mean_absolute_difference_in_changes_between_members_as_percent_of_their_mean_size": 19.0}, "HSE06 against r²SCAN+rVV10": {"on_each_member's_sign": {"agree": 3, "disagree": 0}, "on_each_pair's_order": {"agree": 3, "disagree": 0}, "mean_difference": -30.4, "mean_absolute_difference_as_percent_of_the_mean_size": 73.3, "mean_absolute_difference_in_changes_between_members_as_percent_of_their_mean_size": 9.2}}}, {"quantity": "the tetragonal (P4₂/nmc) phase's energy over the polar phase's, in meV per formula unit", "methods_and_checks": ["DFT, from structures that the learned potential PET-MAD proposed. Each semilocal functional has its own relaxations, and any other method is a single point on those of r²SCAN+rVV10. The nearest checks against measurements follow, for r²SCAN+rVV10. The tetragonal phase's energy over the monoclinic's at 0 K, against the heats of that change in hot HfO2 and ZrO2: 28% too high on 2 values (mark 30%); the change is 98% off. This missed our marks. Whether the dopants with which one lab found a high remanent polarisation (Y, La, Sr, Ba, Nd, Sm and Er) favour polar over monoclinic HfO2, at 6.25%, more than those with a low one (Al, Ga, In, Mg, Co and Ni): 42 of 42 pairs go the right way. This met our marks. The order within either group wasn't tested. Which way HfO2's phases move with more Y, Sr, Ba, Mg or Ce, against experiment: 5 of 6 go the right way. This met our marks. The wrong one is Mg's."], "members": [{"member": "Hf0.5Zr0.5O2", "r²SCAN+rVV10": 3.6, "r²SCAN": 8.8, "PBEsol": 3.7, "LDA": -10.0, "HSE06": 7.5}, {"member": "HfO2", "note": "Its own record lists a doubt. The cell that is listed as tetragonal is so only on average. It has distorted with the cell's own period, and only 50% of the Hf and Zr that could have eight bonds keep them. An undistorted tetragonal phase would lie higher.", "r²SCAN+rVV10": -15.4, "r²SCAN": -16.2, "PBEsol": -6.7, "LDA": -8.7, "HSE06": -18.0}, {"member": "ZrO2", "r²SCAN+rVV10": -9.9, "r²SCAN": -3.5, "PBEsol": -9.2, "LDA": -26.8, "HSE06": -2.7}], "agreement": {"margin": 2.0, "all methods": {"on_each_member's_sign": {"agree": 2, "disagree": 1}, "on_each_pair's_order": {"agree": 1, "disagree": 1, "too_close_to_tell": 1}}, "r²SCAN against r²SCAN+rVV10": {"on_each_member's_sign": {"agree": 3, "disagree": 0}, "on_each_pair's_order": {"agree": 3, "disagree": 0}, "mean_difference": 3.6, "mean_absolute_difference_as_percent_of_the_mean_size": 42.9, "mean_absolute_difference_in_changes_between_members_as_percent_of_their_mean_size": 37.9}, "PBEsol against r²SCAN+rVV10": {"on_each_member's_sign": {"agree": 3, "disagree": 0}, "on_each_pair's_order": {"agree": 2, "disagree": 1}, "mean_difference": 3.17, "mean_absolute_difference_as_percent_of_the_mean_size": 32.9, "mean_absolute_difference_in_changes_between_members_as_percent_of_their_mean_size": 45.3}, "LDA against r²SCAN+rVV10": {"on_each_member's_sign": {"agree": 2, "disagree": 1}, "on_each_pair's_order": {"agree": 1, "disagree": 1, "too_close_to_tell": 1}, "mean_difference": -7.93, "mean_absolute_difference_as_percent_of_the_mean_size": 128.7, "mean_absolute_difference_in_changes_between_members_as_percent_of_their_mean_size": 124.2}, "HSE06 against r²SCAN+rVV10": {"on_each_member's_sign": {"agree": 3, "disagree": 0}, "on_each_pair's_order": {"agree": 3, "disagree": 0}, "mean_difference": 2.83, "mean_absolute_difference_as_percent_of_the_mean_size": 47.4, "mean_absolute_difference_in_changes_between_members_as_percent_of_their_mean_size": 51.6}}}, {"quantity": "the polar phase's gap, in eV", "methods_and_checks": ["DFT, from structures that the learned potential PET-MAD proposed. Each semilocal functional has its own relaxations, and any other method is a single point on those of r²SCAN+rVV10. The gap counts a defect's level. The nearest checks against measurements follow. The HSE06 gap, against a film of Hf0.5Zr0.5O2: 6% too high on 1 value (mark 10%). This met our marks."], "members": [{"member": "Hf0.5Zr0.5O2", "r²SCAN+rVV10": 2.59, "r²SCAN": 2.63, "PBEsol": 2.25, "LDA": 2.22, "HSE06": 3.35}, {"member": "HfO2", "r²SCAN+rVV10": 1.19, "r²SCAN": 1.22, "PBEsol": 0.88, "LDA": 0.81, "HSE06": 1.72}, {"member": "ZrO2", "r²SCAN+rVV10": 2.51, "r²SCAN": 2.55, "PBEsol": 2.2, "LDA": 2.16, "HSE06": 3.26}], "agreement": {"margin": 0.03, "all methods": {"on_each_member's_sign": {"agree": 3, "disagree": 0}, "on_each_pair's_order": {"agree": 3, "disagree": 0}}, "r²SCAN against r²SCAN+rVV10": {"on_each_member's_sign": {"agree": 3, "disagree": 0}, "on_each_pair's_order": {"agree": 3, "disagree": 0}, "mean_difference": 0.0367, "mean_absolute_difference_as_percent_of_the_mean_size": 1.7, "mean_absolute_difference_in_changes_between_members_as_percent_of_their_mean_size": 0.7}, "PBEsol against r²SCAN+rVV10": {"on_each_member's_sign": {"agree": 3, "disagree": 0}, "on_each_pair's_order": {"agree": 3, "disagree": 0}, "mean_difference": -0.32, "mean_absolute_difference_as_percent_of_the_mean_size": 15.3, "mean_absolute_difference_in_changes_between_members_as_percent_of_their_mean_size": 2.1}, "LDA against r²SCAN+rVV10": {"on_each_member's_sign": {"agree": 3, "disagree": 0}, "on_each_pair's_order": {"agree": 3, "disagree": 0}, "mean_difference": -0.367, "mean_absolute_difference_as_percent_of_the_mean_size": 17.5, "mean_absolute_difference_in_changes_between_members_as_percent_of_their_mean_size": 2.1}, "HSE06 against r²SCAN+rVV10": {"on_each_member's_sign": {"agree": 3, "disagree": 0}, "on_each_pair's_order": {"agree": 3, "disagree": 0}, "mean_difference": 0.68, "mean_absolute_difference_as_percent_of_the_mean_size": 32.4, "mean_absolute_difference_in_changes_between_members_as_percent_of_their_mean_size": 16.4}}}, {"quantity": "the barrier on the lowest free path found, in meV per formula unit", "methods_and_checks": ["DFT, from structures that the learned potential PET-MAD proposed. Each semilocal functional has its own relaxations, and any other method is a single point on those of r²SCAN+rVV10. A barrier is its top over the starting state, so it leaves out the larger climb from any lower structure on the way. On a free path the rows of atoms needn't reverse in step, so its barrier depends on the cell's size. The main method is r²SCAN+rVV10. The other methods have only the saddle that is highest in the main one. Barriers have no measured values. The nearest checks against measurements follow, for r²SCAN+rVV10. The steepest slope of a uniform reversal's energy against its polarisation, on the route where it's least, against the coercive fields along c of (111) HfO2 films with Ce, Y or Zr: 7.7 times as large on 5 values (mark 50%). This missed our marks. Films switch by nuclei and moving walls."], "members": [{"member": "Hf0.5Zr0.5O2", "note": "Not every route had a reversed state to search towards.", "r²SCAN+rVV10": 44.4, "r²SCAN": 41.8, "PBEsol": 44.3, "LDA": 47.3, "HSE06": 42.9}, {"member": "HfO2", "note": "No value, for a reason that its own record gives."}, {"member": "ZrO2", "note": "Its rows are in step at its top. Not every route had a reversed state to search towards. Its own record lists a doubt. In r²SCAN no saddle was found near the free path's top, so it has no value there. The structure found as the free path's top lies no higher than an end of its path in HSE06 (43.7 meV per formula unit), so it's no top there, and isn't given as a barrier.", "r²SCAN+rVV10": 44.5, "PBEsol": 44.5, "LDA": 48.1}], "agreement": {"margin": 2.0, "all methods": {"on_each_member's_sign": {"agree": 2, "disagree": 0}, "on_each_pair's_order": {"agree": 0, "disagree": 0, "too_close_to_tell": 1}}, "PBEsol against r²SCAN+rVV10": {"on_each_member's_sign": {"agree": 2, "disagree": 0}, "on_each_pair's_order": {"agree": 0, "disagree": 0, "too_close_to_tell": 1}, "mean_difference": -0.05, "mean_absolute_difference_as_percent_of_the_mean_size": 0.1, "mean_absolute_difference_in_changes_between_members_as_percent_of_their_mean_size": null}, "LDA against r²SCAN+rVV10": {"on_each_member's_sign": {"agree": 2, "disagree": 0}, "on_each_pair's_order": {"agree": 0, "disagree": 0, "too_close_to_tell": 1}, "mean_difference": 3.25, "mean_absolute_difference_as_percent_of_the_mean_size": 7.3, "mean_absolute_difference_in_changes_between_members_as_percent_of_their_mean_size": null}}}]}